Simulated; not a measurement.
{"molecule": "RuI2(CO)2", "what": "How dicarbonyldiiodoruthenium ionises, takes up an electron and breaks into ions, in the gas", "formula": "C2I2O2Ru", "ligands": {"CO": "carbonyl"}, "about": "Each species is calculated as one molecule in vacuum, in its lowest form found. Molecules are chosen to fill series, and some have never been made.", "series": ["The ions of Ru(CO)2X2, in the gas", "The ions of RuIₙ(CO)2, in the gas", "The ions of RuI2(CO)ₙ, in the gas", "Ions by the loss of X from Ru(CO)2X2, in the gas", "Ions by the loss of I from RuI2(CO)ₙ, in the gas", "Ions by the loss of CO from Ru(CO)2X2, in the gas", "Ions by the loss of CO from RuIₙ(CO)2, in the gas", "Ions by the loss of CO from RuI2(CO)ₙ, in the gas"], "method": {"program": "PySCF 2.15.1, with density fitting. Our own code converges most of its orbitals, by direct minimisation, moves the atoms, and does some of its sums in a faster order.", "structures": "Relaxed in ωB97X-D3(BJ) and def2-TZVP (def2-SVP on C and H past 12 atoms), with core potentials beyond Kr, and with diffuse s and p functions for an anion. Differences of its forces gave the harmonic vibrations. Hirshfeld's charges and spins rest on spherical, spin-restricted Hartree–Fock atoms in their ground configurations, with fractional fillings.", "search": "A neutral's shapes, conformers and spins were searched with the learned potential OrbMol-v2, and then with DFT. Each ion was relaxed in its likely spins, first in def2-SVP, from the neutral's structure, from forms that the potential proposed and, with up to 8 atoms, from stretched and bent ones. It's the lowest form that any start reached, even if its bonds changed. Other isomers weren't searched for, and may lie lower. For RuI2(CO)2⁺, a low form with other bonds that the search had passed over was then tried in ωB97M-V. Whatever its spin, such a further form is given only if, with the shared terms, it's over 0.05 eV below the first in ωB97M-V, and below it in another functional too.", "energies": "Differences of single points on those structures, with all electrons and scalar relativity (X2C), in x2c-TZVPPall with diffuse s, p and d functions (on H, x2c-TZVPall with a diffuse s). Each electronic state is the lowest found in ωB97X-D3(BJ), and the other methods start from it. Open shells are unrestricted, and so is a singlet where that was found to lower it. The main method is ωB97M-V, whose VV10 term is added after convergence, and B2GP-PLYP is a double hybrid. Each species has the spin that is lowest in ωB97M-V, unless all three other functionals put another lower. PBE0, and r²SCAN more so, tend to spread a hole or an extra electron too widely, which makes such ions too stable. An anion counts only if it holds its electron, in ωB97M-V and at its own structure, since the energy of one that doesn't depends on the basis.", "CCSD(T)": "On BHandHLYP's determinant of the same state, in x2c-QZVPPall with diffuse s to f functions (on H, x2c-TZVPPall with diffuse s and p). The empty orbitals are cut to the natural ones with fillings over about 10⁻⁴, and MP2 adds the rest. The valence is correlated, with the outer core of groups 1 to 12 and the filled d shell of groups 13 and 14. It isn't extrapolated to a complete basis.", "shared_terms": "Every method's value includes the same spin–orbit shift, from two-component X2C with Boettger's screening, in a split-valence basis, with 30% exact and 70% non-collinear Slater exchange, whose spin part is scaled where a transition metal's spin would otherwise change. In tests that scaling itself lowered a state by up to 0.14 eV (2% of an ionisation energy), and which states had it isn't recorded. The shift can also miss much of a degenerate level's lowering, which matters most in small radicals of heavy metals. Adiabatic values and thresholds are for 0 K, with the same unscaled zero-point energies. Vertical ones have none. An affinity is positive where the anion lies below the neutral.", "neutrals_whose_search_was_refined_in_PBE0-D3(BJ)_in_dft": ["RuI(CO)2", "CO"]}, "checks_against_measurements": ["On 24 measured vertical ionisation energies of transition metals' compounds (d⁰ and d¹⁰ halides and oxides, metallocenes and two carbonyls), ωB97M-V is off by a mean of 0.22 eV (2.3%), which passes the limit of 5% that was set beforehand, as do its trends. It had no case like this one, so this counts as unchecked.", "On 23 measured adiabatic ionisation energies of transition metals' compounds (small oxides, carbonyls, Cp compounds and three monofluorides), ωB97M-V is off by a mean of 0.22 eV (2.9%), which passes the limit of 5% that was set beforehand, as do its trends. It had no case like this one, so this counts as unchecked.", "On 36 measured adiabatic electron affinities of transition metals' compounds (mostly oxides and carbonyls, with only two halides), ωB97M-V is off by a mean of 0.20 eV (9.8%), which passes the limit of 12% that was set beforehand, as do its trends. It had no case like this one, so this counts as unchecked.", "On 14 measured vertical detachment energies (two thirds of them of metal halides' closed-shell anions), ωB97M-V is off by a mean of 0.13 eV (2.7%), but that is too few to judge. It gave no value for 1 more. Its mean signed error is -2.0%, and its largest is 0.22 eV. Its differences between related molecules are 17% off, and 5 of the 5 that are clearly not zero have the right sign. The other methods' mean errors are PBE0-D3(BJ) 11.1% on 14, r²SCAN-D4 15.0% on 14, B2GP-PLYP-D3(BJ) 5.4% on 14, CCSD(T) 1.2% on 14.", "On 16 measured thresholds of dissociative ionisation (of halomethanes, three hydrides and three carbonyls), ωB97M-V is off by a mean of 0.25 eV (2.1%), which passes the limit of 3% that was set beforehand, as do its trends. It had no case like this one, so this counts as unchecked.", "Vertical affinities and the other thresholds have no check of their own."], "check_of_the_search": "120 of these molecules, of up to 25 atoms, were drawn at random and calculated again from other starts, with twice the search. Of 63 main-group ones, 59 kept their ionisation energies and adiabatic affinity within 0.05 eV (about 0.5% of an ionisation energy), and in 1 a value changed by over 0.2 eV or only one search found the ion. Of 57 with a transition metal, 54 kept their ionisation energies and adiabatic affinity within 0.05 eV (about 0.5% of an ionisation energy), and in none a value changed by over 0.2 eV or only one search found the ion.", "check_in_a_second_code": "Psi4 1.11 repeated ωB97M-V's single points for 56 small molecules drawn at random, from its own first guess and with no search for the electronic state. Of 99 adiabatic ionisation energies and affinities, 88 agree within 0.02 eV (about 0.2% of an ionisation energy, or 1% of an affinity), and 9 differ by over 0.1 eV. In 8 of those Psi4's total energies are the higher, as they would be if it stopped in a higher state. The median difference is 0.3 meV. ", "doubts": ["ωB97X-D3(BJ)'s bonds from iodine to heavy atoms are often 1 to 2% shorter than PBE0-D3(BJ)'s, and probably too short and stiff. We estimate that this lowers every method's vertical affinity and detachment energy by about 0.05 eV for each iodine, and by up to 0.3 eV (10 to 17%) in SnI4.", "Some of these results are doubtful; see the notes after them."], "ionisation": {"vertical_ionisation_energy": {"eV": {"ωB97M-V": 8.65, "PBE0-D3(BJ)": 8.42, "r²SCAN-D4": 8.31, "B2GP-PLYP-D3(BJ)": 8.36, "CCSD(T)": 8.48}, "agreement": "They agree on its sign, and span 0.34 eV (4% of ωB97M-V's).", "of_which_eV": {"spin–orbit": -0.28}}, "adiabatic_ionisation_energy": {"eV": {"ωB97M-V": 8.56, "PBE0-D3(BJ)": 8.42, "r²SCAN-D4": 8.37, "B2GP-PLYP-D3(BJ)": 8.36, "CCSD(T)": 8.47}, "agreement": "They agree on its sign, and span 0.20 eV (2% of ωB97M-V's).", "of_which_eV": {"zero-point": 0.0, "spin–orbit": -0.26}}, "the_ion's_relaxation_from_the_neutral's_structure_in_ωB97M-V_eV": -0.1, "the_orbital_that_is_emptied_in_ωB97M-V": {"percent_on": {"I 5p": 76, "Ru 4d": 22}, "rms_radius_Å": 2.6, "without_that_electron_it_is_a": "doublet"}}, "attachment": {"vertical_electron_affinity": {"eV": {"ωB97M-V": 2.36, "PBE0-D3(BJ)": 2.31, "r²SCAN-D4": 2.22, "B2GP-PLYP-D3(BJ)": 2.28, "CCSD(T)": 2.3}, "agreement": "They agree on its sign, and span 0.14 eV (6% of ωB97M-V's).", "of_which_eV": {"spin–orbit": 0.05}}, "adiabatic_electron_affinity": {"eV": {"ωB97M-V": 3.24, "PBE0-D3(BJ)": 3.1, "r²SCAN-D4": 3.0, "B2GP-PLYP-D3(BJ)": 3.1, "CCSD(T)": 3.13}, "agreement": "They agree on its sign, and span 0.24 eV (7% of ωB97M-V's).", "of_which_eV": {"zero-point": 0.02, "spin–orbit": -0.02}}, "anion's_vertical_detachment_energy": {"eV": {"ωB97M-V": 4.23, "PBE0-D3(BJ)": 4.0, "r²SCAN-D4": 3.89, "B2GP-PLYP-D3(BJ)": 4.25, "CCSD(T)": 4.19}, "agreement": "They agree on its sign, and span 0.36 eV (9% of ωB97M-V's).", "of_which_eV": {"spin–orbit": -0.21}}, "the_ion's_relaxation_from_the_neutral's_structure_in_ωB97M-V_eV": -0.93, "the_extra_electron's_orbital_in_the_relaxed_anion_in_ωB97M-V": {"percent_on": {"I 5p": 65, "Ru 4d": 30}, "rms_radius_Å": 2.4, "without_that_electron_it_is_a": "triplet"}}, "breaking": {"a_threshold_is": "The least energy that an electron has to bring, for two parts at rest in their lowest forms. An ion can appear later than that, since no barrier or rate of breaking is calculated, and attachment happens only at the molecule's resonances, which aren't calculated either. A negative threshold means that the step gives out energy. To break a bond into neutrals or an ion pair, an electron usually has to excite the molecule first, which can take several eV more than the energy given. Only the breaks that are listed were calculated, and another, such as one within a ligand or the loss of H2 or HX, may need less.", "breaks": [{"parts": [{"species": "RuI(CO)2", "name": "dicarbonyliodoruthenium", "spins": {"RuI(CO)2": "doublet", "RuI(CO)2⁺": "singlet", "RuI(CO)2⁻": "singlet"}, "in_ωB97M-V_eV": {"adiabatic ionisation energy": 8.34, "adiabatic electron affinity": 2.6}}, {"species": "I", "name": "iodine atom", "spins": {"I": "doublet", "I⁺": "triplet", "I⁻": "singlet"}, "in_ωB97M-V_eV": {"adiabatic ionisation energy": 10.32, "adiabatic electron affinity": 2.92}}], "thresholds": [{"bond dissociation energy at 0 K": "RuI2(CO)2 → RuI(CO)2 + I", "eV": {"ωB97M-V": 1.91, "PBE0-D3(BJ)": 2.13, "r²SCAN-D4": 2.23, "B2GP-PLYP-D3(BJ)": 2.27, "CCSD(T)": 2.09}, "agreement": "They agree on its sign, and span 0.36 eV (19% of ωB97M-V's).", "of_which_eV": {"zero-point": -0.04, "spin–orbit": -0.28}}, {"dissociative ionisation": "e⁻ + RuI2(CO)2 → RuI(CO)2⁺ + I + 2 e⁻", "eV": {"ωB97M-V": 10.25, "PBE0-D3(BJ)": 10.54, "r²SCAN-D4": 10.63, "B2GP-PLYP-D3(BJ)": 10.58, "CCSD(T)": 10.39}, "agreement": "They agree on its sign, and span 0.38 eV (4% of ωB97M-V's).", "of_which_eV": {"zero-point": -0.02, "spin–orbit": -0.29}, "dissociation_energy_of_RuI2(CO)2⁺_into_these_in_ωB97M-V_eV": 1.69}, {"dissociative ionisation": "e⁻ + RuI2(CO)2 → RuI(CO)2 + I⁺ + 2 e⁻", "eV": {"ωB97M-V": 12.23, "PBE0-D3(BJ)": 12.49, "r²SCAN-D4": 12.61, "B2GP-PLYP-D3(BJ)": 12.53, "CCSD(T)": 12.35}, "agreement": "They agree on its sign, and span 0.38 eV (3% of ωB97M-V's).", "of_which_eV": {"zero-point": -0.04, "spin–orbit": -0.49}, "dissociation_energy_of_RuI2(CO)2⁺_into_these_in_ωB97M-V_eV": 3.67}, {"dissociative attachment": "e⁻ + RuI2(CO)2 → RuI(CO)2⁻ + I", "eV": {"ωB97M-V": -0.7, "PBE0-D3(BJ)": -0.53, "r²SCAN-D4": -0.53, "B2GP-PLYP-D3(BJ)": -0.91, "CCSD(T)": -0.89}, "agreement": "They agree on its sign, and span 0.38 eV (54% of ωB97M-V's).", "of_which_eV": {"zero-point": -0.04, "spin–orbit": -0.26}, "dissociation_energy_of_RuI2(CO)2⁻_into_these_in_ωB97M-V_eV": 2.54}, {"dissociative attachment": "e⁻ + RuI2(CO)2 → RuI(CO)2 + I⁻", "eV": {"ωB97M-V": -1.02, "PBE0-D3(BJ)": -0.84, "r²SCAN-D4": -0.78, "B2GP-PLYP-D3(BJ)": -0.65, "CCSD(T)": -0.85}, "agreement": "They agree on its sign, and span 0.37 eV (36% of ωB97M-V's).", "of_which_eV": {"zero-point": -0.04, "spin–orbit": 0.03}, "dissociation_energy_of_RuI2(CO)2⁻_into_these_in_ωB97M-V_eV": 2.22}, {"ion pair": "e⁻ + RuI2(CO)2 → RuI(CO)2⁺ + I⁻ + e⁻", "eV": {"ωB97M-V": 7.32, "PBE0-D3(BJ)": 7.57, "r²SCAN-D4": 7.63, "B2GP-PLYP-D3(BJ)": 7.67, "CCSD(T)": 7.45}, "agreement": "They agree on its sign, and span 0.35 eV (5% of ωB97M-V's).", "of_which_eV": {"zero-point": -0.02, "spin–orbit": 0.01}}]}, {"parts": [{"species": "RuI2(CO)", "name": "carbonyldiiodoruthenium", "spins": {"RuI2(CO)": "triplet", "RuI2(CO)⁺": "doublet", "RuI2(CO)⁻": "doublet"}, "in_ωB97M-V_eV": {"adiabatic ionisation energy": 8.71, "adiabatic electron affinity": 3.33}}, {"species": "CO", "name": "carbon monoxide", "spins": {"CO": "singlet", "CO⁺": "doublet"}, "in_ωB97M-V_eV": {"adiabatic ionisation energy": 14.21}, "notes": ["No form of CO⁻ was found that holds its electron and lies less than 1 eV above CO, in ωB97X-D3(BJ) and without zero-point energy."]}], "thresholds": [{"bond dissociation energy at 0 K": "RuI2(CO)2 → RuI2(CO) + CO", "eV": {"ωB97M-V": 1.58, "PBE0-D3(BJ)": 1.88, "r²SCAN-D4": 2.05, "B2GP-PLYP-D3(BJ)": 2.11, "CCSD(T)": 1.79}, "agreement": "They agree on its sign, and span 0.53 eV (34% of ωB97M-V's).", "of_which_eV": {"zero-point": -0.11, "spin–orbit": -0.04}}, {"dissociative ionisation": "e⁻ + RuI2(CO)2 → RuI2(CO)⁺ + CO + 2 e⁻", "eV": {"ωB97M-V": 10.29, "PBE0-D3(BJ)": 10.48, "r²SCAN-D4": 10.53, "B2GP-PLYP-D3(BJ)": 10.33, "CCSD(T)": 10.26}, "agreement": "They agree on its sign, and span 0.27 eV (3% of ωB97M-V's).", "of_which_eV": {"zero-point": -0.1, "spin–orbit": -0.08}, "dissociation_energy_of_RuI2(CO)2⁺_into_these_in_ωB97M-V_eV": 1.73}, {"dissociative ionisation": "e⁻ + RuI2(CO)2 → RuI2(CO) + CO⁺ + 2 e⁻", "eV": {"ωB97M-V": 15.79, "PBE0-D3(BJ)": 15.86, "r²SCAN-D4": 15.88, "B2GP-PLYP-D3(BJ)": 16.13, "CCSD(T)": 15.79}, "agreement": "They agree on its sign, and span 0.34 eV (2% of ωB97M-V's).", "of_which_eV": {"zero-point": -0.11, "spin–orbit": -0.04}, "dissociation_energy_of_RuI2(CO)2⁺_into_these_in_ωB97M-V_eV": 7.23}, {"dissociative attachment": "e⁻ + RuI2(CO)2 → RuI2(CO)⁻ + CO", "eV": {"ωB97M-V": -1.75, "PBE0-D3(BJ)": -1.28, "r²SCAN-D4": -1.11, "B2GP-PLYP-D3(BJ)": -1.32, "CCSD(T)": -1.6}, "agreement": "They agree on its sign, and span 0.64 eV (37% of ωB97M-V's).", "of_which_eV": {"zero-point": -0.12, "spin–orbit": 0.01}, "dissociation_energy_of_RuI2(CO)2⁻_into_these_in_ωB97M-V_eV": 1.49}, {"ion pair": "e⁻ + RuI2(CO)2 → RuI2(CO)⁻ + CO⁺ + e⁻", "eV": {"ωB97M-V": 12.47, "PBE0-D3(BJ)": 12.69, "r²SCAN-D4": 12.72, "B2GP-PLYP-D3(BJ)": 12.71, "CCSD(T)": 12.4}, "agreement": "They agree on its sign, and span 0.32 eV (3% of ωB97M-V's).", "of_which_eV": {"zero-point": -0.11, "spin–orbit": 0.01}}]}], "notes": ["In ωB97M-V the lowest dissociative ionisation here is e⁻ + RuI2(CO)2 → RuI(CO)2⁺ + I + 2 e⁻, at 10.25 eV. Another is lower in PBE0-D3(BJ), r²SCAN-D4, B2GP-PLYP-D3(BJ) and CCSD(T).", "In ωB97M-V the lowest dissociative attachment here is e⁻ + RuI2(CO)2 → RuI2(CO)⁻ + CO, at -1.75 eV. It's the lowest in the other methods too."]}, "structures": [{"species": "RuI2(CO)2", "spin": "singlet", "spins_relaxed": ["singlet", "triplet", "quintet"], "starts_relaxed": {"by the learned potential": 30, "by DFT": 15}, "in_ωB97X-D3(BJ)": {"parts": [{"part": "Ru", "count": 1, "Hirshfeld_charge_e": 0.35}, {"part": "I", "count": 2, "distances_Å": {"Ru–I": 2.56}, "Hirshfeld_charge_e": -0.2}, {"part": "CO", "count": 2, "distances_Å": {"Ru–C": 1.814}, "Hirshfeld_charge_e": 0.02}], "angles_degrees": {"C–Ru–C": [89], "C–Ru–I": [98], "I–Ru–I": [157]}, "zero_point_energy_eV": 0.515, "harmonic_wavenumbers_cm⁻¹": "49 57 59 70 116 182 278 440 454 483 545 553 679 2144 2196", "atoms_Å": "Ru 0.000 0.000 0.000; I 0.192 -2.450 -0.719; I 0.637 2.477 0.112; C -0.297 -0.274 1.768; O -0.492 -0.445 2.874; C -1.788 0.202 -0.224; O -2.909 0.326 -0.356"}}, {"species": "RuI2(CO)2⁺", "spin": "doublet", "⟨S²⟩_in_ωB97M-V": 0.8, "spins_relaxed": ["doublet", "quartet"], "starts_relaxed": {"by the learned potential": 28, "by DFT": 11}, "in_ωB97X-D3(BJ)": {"parts": [{"part": "Ru", "count": 1, "Hirshfeld_charge_e": 0.43, "Hirshfeld_spin": 0.22}, {"part": "I", "count": 2, "distances_Å": {"Ru–I": 2.498}, "Hirshfeld_charge_e": 0.16, "Hirshfeld_spin": 0.4}, {"part": "CO", "count": 2, "distances_Å": {"Ru–C": 1.857}, "Hirshfeld_charge_e": 0.13, "Hirshfeld_spin": -0.01}], "angles_degrees": {"C–Ru–C": [88], "C–Ru–I": [96, 97], "I–Ru–I": [162]}, "zero_point_energy_eV": 0.511, "harmonic_wavenumbers_cm⁻¹": "59 61 66 78 115 196 299 414 428 445 468 514 621 2210 2262", "atoms_Å": "Ru 0.000 0.000 0.000; I 0.106 -2.411 -0.644; I 0.518 2.437 0.172; C -0.293 -0.281 1.812; O -0.495 -0.449 2.905; C -1.836 0.191 -0.201; O -2.951 0.302 -0.298"}}, {"species": "RuI2(CO)2⁻", "spin": "doublet", "⟨S²⟩_in_ωB97M-V": 0.76, "spins_relaxed": ["doublet", "quartet"], "starts_relaxed": {"by the learned potential": 24, "by DFT": 10}, "in_ωB97X-D3(BJ)": {"parts": [{"part": "Ru", "count": 1, "Hirshfeld_charge_e": 0.19, "Hirshfeld_spin": 0.99}, {"part": "I", "count": 2, "distances_Å": {"Ru–I": 2.69}, "Hirshfeld_charge_e": -0.43, "Hirshfeld_spin": 0.0}, {"part": "CO", "count": 2, "distances_Å": {"Ru–C": 1.853}, "Hirshfeld_charge_e": -0.17, "Hirshfeld_spin": 0.0}], "angles_degrees": {"C–Ru–C": [93], "C–Ru–I": [87, 180], "I–Ru–I": [93]}, "zero_point_energy_eV": 0.495, "harmonic_wavenumbers_cm⁻¹": "25 68 78 83 98 183 201 443 479 492 517 522 648 2035 2111", "atoms_Å": "Ru 0.000 0.000 0.000; I 0.737 -1.209 -2.287; I 2.438 1.057 0.416; C -0.519 0.830 1.574; O -0.863 1.333 2.547; C -1.682 -0.729 -0.272; O -2.731 -1.172 -0.420"}}], "notes_on_the_results": {"doubts": ["The spin–orbit shift, which is only rough for a transition metal's ions, is 0.49 eV for e⁻ + RuI2(CO)2 → RuI(CO)2 + I⁺ + 2 e⁻.", "The methods disagree on the spin of RuI2(CO)⁺: the quartet is lower in PBE0-D3(BJ) and r²SCAN-D4, by up to 0.07 eV. The relaxed RuI2(CO)⁺ is taken as the doublet in every method."]}, "run_times": ["search over shapes, conformers and spins, with the learned potential OrbMol-v2, 2 runs (5 to 7 atoms): 23 to 42 s each on 4 vCPUs (AMD EPYC).", "ωB97X-D3(BJ) relaxations of a neutral species, with its vibrations, and its single points in four functionals and with spin–orbit coupling, and its ions at that structure, its Hartree–Fock orbitals and its dipole in small fields, in PySCF, 3 runs (5 to 7 atoms): 1,487 to 3,078 s each on 8 vCPUs (AMD EPYC, Intel Xeon).", "CCSD(T) in a quadruple-zeta basis, in PySCF, 6 runs (7 atoms): 596 to 4,821 s each on 32 vCPUs (AMD EPYC, Intel Xeon).", "search over the ions' shapes, conformers and spins, with the learned potential OrbMol-v2, 3 runs (5 to 7 atoms): 30 to 34 s each on 4 vCPUs (AMD EPYC, Intel Xeon).", "ωB97X-D3(BJ) relaxations of a cation, with its vibrations, and its single points in four functionals and with spin–orbit coupling, in PySCF, 4 runs (5 to 7 atoms): 480 to 2,686 s each on 8 vCPUs (AMD EPYC).", "ωB97X-D3(BJ) relaxations of an anion, with its vibrations, and its single points in four functionals and with spin–orbit coupling, in PySCF, 3 runs (5 to 7 atoms): 1,219 to 5,859 s each on 8 vCPUs (AMD EPYC).", "CCSD(T) in a quadruple-zeta basis, in PySCF, 12 runs (5 to 6 atoms): 202 to 2,109 s each on 16 vCPUs (AMD EPYC, Intel Xeon).", "ωB97X-D3(BJ) relaxations of a neutral species, with its vibrations, and its single points in four functionals and with spin–orbit coupling, and its ions at that structure, its Hartree–Fock orbitals and its dipole in small fields, in PySCF, 2 runs (1 to 2 atoms): 21 to 43 s each on 4 vCPUs (AMD EPYC).", "CCSD(T) in a quadruple-zeta basis, in PySCF, 5 runs (1 to 2 atoms): 7 to 45 s each on 4 vCPUs (AMD EPYC).", "ωB97X-D3(BJ) relaxations of a cation, with its vibrations, and its single points in four functionals and with spin–orbit coupling, in PySCF, 2 runs (1 to 2 atoms): 26 to 61 s each on 4 vCPUs (AMD EPYC).", "ωB97X-D3(BJ) relaxations of an anion, with its vibrations, and its single points in four functionals and with spin–orbit coupling, in PySCF (1 atoms): 39 s on 4 vCPUs (AMD EPYC).", "ωB97X-D3(BJ) relaxations of an anion, in PySCF (2 atoms): 14 s on 4 vCPUs (AMD EPYC).", "a repeat of a neutral's Hartree–Fock orbitals, in PySCF (7 atoms): 18 s on 16 vCPUs (AMD EPYC)."]}